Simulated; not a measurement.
{"formula": "TiMo4Cr", "space_group": "C2/m", "property": "plasma frequency and Fermi velocity", "method": {"name": "r²SCAN", "program": "The DFT code and BoltzTraP2 26.3.1", "known_error": "In our tests on 28 metals, its plasma frequencies missed the measured ones by 13% in the median and were mostly too high, most of all in the magnets Fe and FeSn, at 1.7 and 2.6 times the measured."}, "notes": ["BoltzTraP2 interpolated the bands from 6600 irreducible k-points. The sums over the Fermi surface are at 300 K, without spin–orbit coupling. The plasma frequency is Drude's, unscreened. All electrons are taken to have one mean free path λ, which isn't calculated. Correlations that make electrons heavier are left out.", "These are the figures of the magnetic order that is given, and can change much with that order.", "The remaining notes are on the crystal's structure and ground state.", "r²SCAN puts the magnetic metals Cr, Fe and Co too low in energy beside many of their compounds, so one that has been made can seem unstable, most of all where that element is among its competing phases.", "r²SCAN can give a metal moments that are too large, or that the real one lacks, and can choose the wrong order."], "values": {"plasma_frequency_eV": 5.11, "rms_fermi_velocity_1e5_m_per_s": 5.27, "resistivity_times_mean_free_path_1e-16_ohm_m2": 10.8, "lowest_plasma_frequency_eV": 4.92, "highest_plasma_frequency_eV": 5.33, "resistivity_times_mean_free_path_along_best_axis_1e-16_ohm_m2": 10.1, "resistivity_times_mean_free_path_along_worst_axis_1e-16_ohm_m2": 11.7}, "structure": {"cell": {"a": 9.31, "b": 4.393, "c": 5.381, "beta": 125.1}, "sites": [["Ti", "2a", 0, 0, 0], ["Mo", "4i", 0.329, 0, 0.6591], ["Mo", "4i", 0.3372, 0, 0.1666], ["Cr", "2c", 0, 0, 0.5]], "relaxed_in": "r²SCAN", "starting_structure": "a calculated one from the Alexandria database"}, "ground_state": {"method": "r²SCAN", "program": "dft", "energy_above_hull_meV_per_atom": 103, "magnetic_order": "antiferromagnetic"}, "notes_on_the_results": {"notes": ["The plasma frequency is 5.33 eV at 12° from c, 5.08 at 12° from the normal to the bc plane and 4.92 along b, with a root mean square of 5.11. On their own k-mesh, these sums have 0.54 states per eV and atom at the Fermi level.", "The resistivity times λ is 10.1 × 10⁻¹⁶ Ω m² at 13° from [10−1], 10.7 at 22° from [101] and 11.7 along b, with a harmonic mean of 10.8."]}, "run_times": {"this_property": ["r²SCAN single point with band energies, 26 runs (12 atoms, 486 k-points, spin-polarised): from 38 s (bands at 125 k-points) to 74 s (bands at 508 k-points) on 16 vCPUs (AMD EPYC), summing to 26 min.", "BoltzTraP2, band interpolation and Boltzmann transport, 4 runs (12 atoms): from 9 s (20 bands, 125 irreducible k-points) to 41 s (20 bands, 2,255 irreducible k-points) on 4 vCPUs (AMD EPYC), summing to 73 s.", "BoltzTraP2, band interpolation and Boltzmann transport (12 atoms, 22 bands, 6,600 irreducible k-points): 2.2 min on 32 vCPUs (AMD EPYC).", "Together these used 8.3 vCPU-hours."]}}